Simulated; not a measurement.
{"formula": "NaBa3OsO6", "space_group": "R-3c", "property": "altermagnetism and spin splitting", "method": {"name": "r²SCAN", "program": "dft", "known_error": "Its classing of a given order agreed with a second analysis for all 137 antiferromagnets in our tests, and r²SCAN overstated the largest splitting by 40% in the one metal that we set against photoemission (Yang et al., arXiv:2405.12575)."}, "notes": ["The remaining notes are on the crystal's structure and ground state.", "With spin–orbit coupling a gap in r²SCAN is usually too narrow, so it needn't be nearer the real one than the gap without.", "The magnetic orders were compared without spin–orbit coupling, which is strong on Os, and can change which is lowest.", "r²SCAN can choose the wrong magnetic order, or give one to a crystal that really has none."], "caution": "The crystal's structure or ground state is in some doubt; see the notes after the results.", "structure": {"cell": {"a": 10.168, "c": 11.9}, "sites": [["Na", "6a", 0, 0, 0.25], ["Ba", "18e", 0.355, 0, 0.25], ["Os", "6b", 0, 0, 0], ["O", "36f", 0.0171, 0.1663, 0.4014]], "relaxed_in": "r²SCAN", "starting_structure": "a guess, made by putting other elements into another crystal's structure, and relaxing or resizing it with learned potentials"}, "values": {"is_altermagnet": true, "largest_spin_moment_within_a_sphere_μB": 1.36, "wave_type": "g", "mean_splitting_in_the_top_1_eV_of_filled_states_eV": 0.004, "mean_splitting_in_the_bottom_1_eV_of_empty_states_eV": 0.006, "largest_splitting_in_those_filled_states_eV": 0.024, "is_clearly_below_other_sorts_of_order": true, "best_other_order_less_best_altermagnet_meV_per_magnetic_atom": 6.9}, "ground_state": {"method": "r²SCAN", "program": "dft", "energy_above_hull_meV_per_atom": 0, "magnetic_order": "antiferromagnetic"}, "notes_on_the_results": {"notes": ["In the calculated order, spins are opposed in all of the Os–Os pairs at 5.95 Å and in all at 6.20 Å. The real crystal's pattern can be another.", "It is an altermagnet, of g-wave type. No translation or inversion takes one spin's atoms to the other's, but a twofold rotation does. So the two spins' bands are split, with a sign that changes across four surfaces through Γ. Of the orders that were searched, the best that isn't an altermagnet lies 6.9 meV per Os higher. That compares the best order of each sort on the structure and k-points of the search's rougher runs, and so leaves out what each gains by relaxing. An order that alternates from cell to cell is no altermagnet. For each of the 3 distinct ways to double the cell, the one that is most like this order was also run, with no atom moved from this order's own relaxed structure. The lowest of those, which alternates across the (021) planes, lies 11 meV per Os higher. The energy that is given for the best other order counts the lowest of the doubled cells too.", "The splittings leave out spin–orbit coupling, and are between each band and the same band of the other spin at its k-point. A mean splitting is over a mesh of 251 k-points that is skewed to keep off the planes where symmetry allows no splitting. The largest splitting found in the top 1 eV of the filled states is 0.024 eV, between −0.10 and −0.07 eV from the valence top, at a point near k = (0.15, 0.34, 0.41). Bands are paired in order of energy, which understates a splitting where they cross. Here k is in the reciprocal axes of the conventional cell. Spin–orbit coupling can quench or turn the moments of Os, so the real order is unsure.", "The remaining notes are on the crystal's structure and ground state.", "Without a U, the gap in r²SCAN of a compound with moments on an open d shell can be several times too narrow."]}, "run_times": {"this_property": ["r²SCAN single point with band energies (22 atoms, 112 k-points, bands at 125 k-points, spin-polarised): 85 s on 16 vCPUs (Intel Xeon).", "r²SCAN single point, 4 runs (spin-polarised): from 12 s (22 atoms, 4×4×4 k-mesh) to 34 s (44 atoms, 32 k-points) on 16 vCPUs (Intel Xeon), summing to 1.7 min.", "Together these used 50 vCPU-minutes."]}}